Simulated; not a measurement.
{"material": "NbN on c-BN(001)", "family": "contacts to nitride semiconductors", "design": {"semiconductor": "c-BN", "face": "(001)", "contact": "NbN"}, "name": "NbN on c-BN(001)", "semiconductor": "c-BN", "semiconductor_face": "(001)", "contact": "NbN", "contact_structure": "rock salt", "contact_space_group": "Fm-3m", "spin": "none, so any magnetic order is left out", "terminating_element": null, "segregated_element": null, "method": "Periodic cells of alternating semiconductor and contact, each with two interfaces and its own orientation of the contact, which takes the strain. The learned potential PET-MAD chose each cell's endings and arrangement. Our DFT code then relaxed all but the semiconductor's middle in r²SCAN (PAW, 480 eV). A barrier joins r²SCAN's Fermi level to the bulk's HSE06 band edges through the electrostatic potential in that middle, with spin–orbit coupling in the valence edge. It and the interface energy are means of the cell's two interfaces. The interface energy is against the bulk semiconductor and a bulk supercell of the strained contact that is free to distort, at the chemical potentials given, which are in the middle of any range that is left free, and against the pure element for any added atoms. That supercell has the area in which the cell was searched, and is at least 8 Å thick. The interface energy with no reservoir has each cell at the potentials that favour it least, of those that the two crystals allow. A relaxation has settled once its forces are under 0.12 eV/Å and the next step promises under 0.03 eV, or once they are under 0.35 eV/Å and two steps have gained under 0.03 eV.", "check_against_measurements": {"summary": "This method failed its comparison with measurements on such contacts. Against published electron barriers of 13 contacts on GaN and AlN, it was 1.16 eV off (root mean square), though studies of n-type and p-type layers differ by more than that among themselves. Within one study, the difference between two contacts was 1.00 eV off, which is worse than the 0.42 eV of predicting none. AlGaN₂, BN, most compounds and interface energies are unchecked. That comparison came before the search was made to favour stoichiometric faces, and a rerun of most of its cases was still worse than predicting none. The calculated gaps of GaN and AlN are 3.15 and 5.61 eV, against a measured 3.43 (Liu et al., MRS Proceedings) and 6.02 (Physical Review B 82, 075208, 2010). So these values are this method's, and aren't known to be a real contact's.", "properties": {}}, "notes": ["with one cell, the barrier is that of the arrangement found, and another search could give a different one", "every interface is clean and at 0 K; the search lets the outer 3 to 4 Å of each crystal mix, which for a reactive metal can take up most or all of the contact, as that may be only 11 Å thick", "the search is short and can miss the lowest arrangement, and the barriers have no image lowering or band bending", "the k-mesh is shifted to leave out the zone's centre, so states at a band's very edge aren't sampled; a negative barrier means that the Fermi level lies in the band, and its size is rough", "VASP supplied the band edges' small steps from the k-mesh to the true extrema, and the spin–orbit shift"], "electron_barrier_eV": 3.61, "hole_barrier_eV": 2.17, "hse06_band_gap_eV": 5.78, "interface_energy_J_per_m2": 2.35, "interface_energy_with_no_reservoir_J_per_m2": 3.02, "values_are": "means over the cells", "cells_without_a_result": 0, "barrier_standard_error_eV": 0.54, "barrier_standard_error_is": "from the difference between a cell's two interfaces", "chemical_potentials_against_the_elements_eV": {"B": -1.53, "N": -1.11, "Nb": -1.11}, "cells": [{"contact_face": "(111)", "contact_strains_percent": [-1.7, -5.4], "area_angstrom2": 39.2, "formula": "B59N90Nb28", "electron_barrier_eV": 3.61, "hole_barrier_eV": 2.17, "interface_energy_J_per_m2": 2.35, "rough_electron_barriers_at_the_semiconductors_upper_and_lower_faces_from_the_field_in_its_middle_eV": [3.07, 4.15], "k_mesh": [6, 4, 1], "largest_force_eV_per_angstrom": 0.2, "relaxation_settled": true, "thickest_mixed_layer_angstrom": 0.0, "contact_atoms": 53, "contact_atoms_over_3.6_angstrom_from_the_semiconductors": 35, "structure_from_the_learned_potential": {"lattice_angstrom": [[-5.11, 0.0, 0.0], [-2.555, -7.665, 0.0], [1.516, -2.062, 34.353]], "species": ["Nb", "Nb", "Nb", "Nb", "Nb", "N", "N", "N", "N", "N", "Nb", "Nb", "Nb", "N", "N", "N", "N", "N", "N", "B", "B", "B", "B", "B", "B", "N", "N", "N", "N", "N", "N", "B", "B", "B", "B", "B", "B", "N", "N", "N", "N", "N", "N", "B", "B", "B", "B", "B", "B", "N", "N", "N", "N", "N", "N", "B", "B", "B", "B", "B", "B", "N", "N", "N", "N", "N", "N", "B", "B", "B", "B", "B", "B", "N", "N", "N", "N", "N", "N", "B", "B", "B", "B", "B", "B", "N", "N", "N", "N", "N", "N", "B", "B", "B", "B", "B", "B", "N", "N", "N", "N", "N", "N", "B", "B", "B", "B", "B", "B", "N", "N", "N", "N", "N", "N", "B", "B", "B", "B", "B", "B", "N", "N", "N", "N", "N", "N", "B", "B", "B", "B", "B", "N", "N", "N", "N", "N", "Nb", "Nb", "Nb", "Nb", "Nb", "N", "N", "N", "N", "N", "Nb", "Nb", "Nb", "Nb", "Nb", "N", "N", "N", "N", "N", "Nb", "Nb", "Nb", "Nb", "Nb", "N", "N", "N", "N", "N", "Nb", "Nb", "Nb", "Nb", "Nb", "N", "N", "N", "N", "N"], "cartesian_positions_angstrom": [[-4.821, -6.036, -13.9], [-2.269, -1.61, -13.898], [-4.657, -3.025, -13.768], [-2.093, -4.631, -13.782], [-7.187, -7.656, -13.698], [-2.962, 0.009, -12.654], [-0.542, -1.506, -12.64], [-3.096, -6.147, -12.641], [-2.966, -3.151, -12.489], [-5.524, -4.505, -12.48], [-1.308, 0.005, -11.168], [-1.242, -2.794, -11.11], [-3.801, -4.863, -11.107], [-2.475, -1.31, -9.977], [-5.028, -6.334, -9.975], [-2.654, -6.35, -9.953], [-5.213, -1.299, -9.952], [-2.542, -3.848, -9.831], [-5.092, -3.796, -9.828], [-6.391, -6.374, -9.185], [-3.839, -1.278, -9.19], [-1.286, -1.291, -8.982], [-3.837, -6.367, -8.978], [-6.381, -3.884, -8.948], [-3.823, -3.772, -8.944], [-3.835, 0.005, -8.223], [-6.386, -5.143, -8.108], [-3.828, -2.508, -8.114], [-1.282, -2.561, -8.057], [-1.285, -0.003, -8.082], [-3.839, -5.095, -8.056], [-5.098, -0.0, -7.244], [-5.13, -7.666, -7.245], [-5.105, -2.539, -7.197], [-2.553, -5.117, -7.194], [-2.56, -2.539, -7.193], [-5.116, -5.119, -7.193], [-2.554, -6.396, -6.312], [-5.105, -1.265, -6.311], [-2.554, -3.827, -6.302], [-5.108, -3.83, -6.303], [-2.569, -1.264, -6.311], [-5.126, -6.397, -6.314], [-3.841, -6.399, -5.414], [-1.282, -1.264, -5.419], [-3.83, -3.835, -5.41], [-3.835, -1.273, -5.412], [-6.392, -6.395, -5.407], [-1.276, -3.829, -5.411], [-3.83, -5.114, -4.511], [-3.831, -2.553, -4.508], [-1.278, -2.548, -4.513], [-6.39, -7.669, -4.5], [-3.839, -7.665, -4.503], [-6.384, -5.11, -4.507], [-5.106, -5.113, -3.61], [-5.109, -2.553, -3.611], [-2.552, -5.111, -3.61], [-2.554, -2.554, -3.609], [-2.559, 0.001, -3.605], [-0.004, 0.0, -3.608], [-5.11, -3.832, -2.71], [-5.11, -1.278, -2.71], [-2.555, -3.832, -2.71], [-2.555, -1.278, -2.71], [-5.11, -6.387, -2.71], [-2.555, -6.387, -2.71], [-3.832, -6.387, -1.807], [-3.832, -3.832, -1.807], [-6.387, -6.387, -1.807], [-1.278, -3.832, -1.807], [-1.278, -1.278, -1.807], [-3.832, -1.278, -1.807], [-3.832, -5.11, -0.903], [-3.832, -2.555, -0.903], [-6.387, -5.11, -0.903], [-1.278, -2.555, -0.903], [-1.278, 0.0, -0.903], [-3.832, 0.0, -0.903], [0.0, 0.0, 0.0], [-2.555, -5.11, 0.0], [-2.555, 0.0, 0.0], [-5.11, -5.11, 0.0], [-5.11, -2.555, 0.0], [-2.555, -2.555, 0.0], [-2.555, -6.387, 0.903], [-2.555, -3.832, 0.903], [-5.11, -6.387, 0.903], [-5.11, -3.832, 0.903], [-5.11, -1.278, 0.903], [-2.555, -1.278, 0.903], [-3.832, -1.278, 1.807], [-6.387, -6.387, 1.807], [-1.278, -1.278, 1.807], [-3.832, -6.387, 1.807], [-3.832, -3.832, 1.807], [-1.278, -3.832, 1.807], [-3.832, 0.0, 2.71], [-6.387, -5.11, 2.71], [-1.278, 0.0, 2.71], [-3.832, -5.11, 2.71], [-3.832, -2.555, 2.71], [-1.278, -2.555, 2.71], [-2.555, -2.556, 3.614], [-2.554, 0.005, 3.608], [-5.109, -2.557, 3.609], [0.0, 0.013, 3.616], [-2.554, -5.108, 3.6], [-5.108, -5.111, 3.601], [-5.104, -3.812, 4.483], [-5.112, -6.408, 4.485], [-2.556, -6.38, 4.513], [-2.552, -3.832, 4.508], [-5.108, -1.274, 4.544], [-2.557, -1.275, 4.549], [-6.376, -6.321, 5.398], [-6.371, -3.896, 5.395], [-3.84, -3.891, 5.397], [-3.844, -6.317, 5.396], [-1.276, -1.28, 5.419], [-3.834, -1.271, 5.423], [-6.308, -5.108, 6.236], [-3.904, -5.104, 6.243], [-6.391, -7.628, 6.375], [-3.836, -7.656, 6.373], [-1.273, -2.587, 6.376], [-3.83, -2.557, 6.379], [-5.11, -5.104, 7.054], [-2.561, -0.115, 7.188], [-2.559, -2.863, 7.186], [-5.11, -2.437, 7.192], [-2.565, -7.35, 7.184], [-2.597, -3.469, 8.45], [-2.597, -6.744, 8.446], [-5.144, -5.109, 8.482], [-2.602, -0.523, 8.52], [-5.159, -2.029, 8.523], [-1.751, -5.107, 9.674], [-4.3, -3.577, 9.768], [-4.296, -6.64, 9.764], [-1.75, -2.035, 9.812], [-4.303, -0.517, 9.811], [-2.615, -3.621, 11.051], [-2.587, -6.601, 11.037], [-5.162, -5.101, 11.121], [-2.597, -0.495, 11.204], [-5.152, -2.048, 11.212], [-3.32, -5.145, 12.506], [-6.125, -3.631, 12.519], [-3.336, -2.175, 12.542], [-6.095, -6.564, 12.529], [-0.806, -0.351, 12.524], [-1.6, -1.958, 13.836], [-4.186, -0.576, 13.717], [-4.297, -6.623, 13.884], [-6.795, -5.077, 14.001], [-4.338, -3.638, 13.744], [-4.984, -5.072, 15.243], [-2.623, -3.473, 15.126], [-4.943, -2.025, 15.153], [-2.625, -0.56, 15.194], [-2.452, -6.723, 15.121], [-5.941, -3.535, 16.39], [-3.322, -2.049, 16.654], [-0.825, -0.531, 16.432], [-5.866, -6.64, 16.581], [-3.262, -5.141, 16.558], [-4.095, -6.742, 17.966], [-6.623, -5.01, 17.916], [-4.279, -3.586, 17.882], [-1.487, -2.068, 17.873], [-4.287, -0.529, 17.901], [-4.878, -5.184, 19.222], [-2.504, -3.513, 19.133], [-4.956, -2.062, 19.304], [-2.5, -0.614, 19.13], [-2.316, -6.562, 19.206]]}, "structure_relaxed_in_r2scan": {"lattice_angstrom": [[-5.11, 0.0, 0.0], [-2.555, -7.665, 0.0], [1.676, -1.991, 34.268]], "species": ["Nb", "Nb", "Nb", "Nb", "Nb", "N", "N", "N", "N", "N", "Nb", "Nb", "Nb", "N", "N", "N", "N", "N", "N", "B", "B", "B", "B", "B", "B", "N", "N", "N", "N", "N", "N", "B", "B", "B", "B", "B", "B", "N", "N", "N", "N", "N", "N", "B", "B", "B", "B", "B", "B", "N", "N", "N", "N", "N", "N", "B", "B", "B", "B", "B", "B", "N", "N", "N", "N", "N", "N", "B", "B", "B", "B", "B", "B", "N", "N", "N", "N", "N", "N", "B", "B", "B", "B", "B", "B", "N", "N", "N", "N", "N", "N", "B", "B", "B", "B", "B", "B", "N", "N", "N", "N", "N", "N", "B", "B", "B", "B", "B", "B", "N", "N", "N", "N", "N", "N", "B", "B", "B", "B", "B", "B", "N", "N", "N", "N", "N", "N", "B", "B", "B", "B", "B", "N", "N", "N", "N", "N", "Nb", "Nb", "Nb", "Nb", "Nb", "N", "N", "N", "N", "N", "Nb", "Nb", "Nb", "Nb", "Nb", "N", "N", "N", "N", "N", "Nb", "Nb", "Nb", "Nb", "Nb", "N", "N", "N", "N", "N", "Nb", "Nb", "Nb", "Nb", "Nb", "N", "N", "N", "N", "N"], "cartesian_positions_angstrom": [[-4.919, -6.044, -13.866], [-2.354, -1.608, -13.878], [-4.634, -2.946, -13.755], [-2.084, -4.716, -13.748], [-7.257, -7.654, -13.718], [-2.984, -0.002, -12.657], [-0.582, -1.503, -12.621], [-3.136, -6.152, -12.615], [-2.966, -3.159, -12.468], [-5.519, -4.496, -12.465], [-1.283, -0.001, -11.108], [-1.263, -2.828, -11.132], [-3.821, -4.837, -11.115], [-2.468, -1.313, -9.997], [-5.024, -6.35, -9.998], [-2.653, -6.355, -9.968], [-5.207, -1.309, -9.971], [-2.537, -3.844, -9.848], [-5.093, -3.821, -9.844], [-6.389, -6.384, -9.19], [-3.833, -1.281, -9.191], [-1.283, -1.303, -8.995], [-3.838, -6.363, -8.994], [-6.383, -3.894, -8.949], [-3.83, -3.769, -8.947], [-3.835, -0.0, -8.23], [-6.382, -5.15, -8.126], [-3.827, -2.515, -8.124], [-1.281, -2.571, -8.076], [-1.288, 0.0, -8.096], [-3.837, -5.093, -8.074], [-5.102, -0.003, -7.258], [-5.127, -7.669, -7.255], [-5.108, -2.538, -7.212], [-2.553, -5.125, -7.212], [-2.558, -2.54, -7.207], [-5.114, -5.124, -7.207], [-2.55, -6.4, -6.324], [-5.105, -1.267, -6.318], [-2.559, -3.834, -6.315], [-5.111, -3.829, -6.316], [-2.564, -1.268, -6.315], [-5.119, -6.4, -6.322], [-3.834, -6.396, -5.425], [-1.28, -1.271, -5.419], [-3.835, -3.838, -5.418], [-3.834, -1.272, -5.416], [-6.389, -6.391, -5.422], [-1.28, -3.831, -5.421], [-3.833, -5.115, -4.515], [-3.834, -2.557, -4.515], [-1.278, -2.557, -4.516], [-6.388, -7.661, -4.51], [-3.832, -7.664, -4.514], [-6.389, -5.11, -4.514], [-5.112, -5.111, -3.616], [-5.11, -2.554, -3.616], [-2.555, -5.111, -3.616], [-2.556, -2.554, -3.616], [-2.555, -0.0, -3.614], [0.0, -0.0, -3.614], [-5.11, -3.832, -2.71], [-5.11, -1.278, -2.71], [-2.555, -3.832, -2.71], [-2.555, -1.278, -2.71], [-5.11, -6.387, -2.71], [-2.555, -6.387, -2.71], [-3.832, -6.387, -1.807], [-3.832, -3.832, -1.807], [-6.387, -6.387, -1.807], [-1.278, -3.832, -1.807], [-1.278, -1.278, -1.807], [-3.832, -1.278, -1.807], [-3.832, -5.11, -0.903], [-3.832, -2.555, -0.903], [-6.387, -5.11, -0.903], [-1.278, -2.555, -0.903], [-1.278, 0.0, -0.903], [-3.832, 0.0, -0.903], [0.0, 0.0, 0.0], [-2.555, -5.11, 0.0], [-2.555, 0.0, 0.0], [-5.11, -5.11, 0.0], [-5.11, -2.555, 0.0], [-2.555, -2.555, 0.0], [-2.555, -6.387, 0.903], [-2.555, -3.832, 0.903], [-5.11, -6.387, 0.903], [-5.11, -3.832, 0.903], [-5.11, -1.278, 0.903], [-2.555, -1.278, 0.903], [-3.832, -1.278, 1.807], [-6.387, -6.387, 1.807], [-1.278, -1.278, 1.807], [-3.832, -6.387, 1.807], [-3.832, -3.832, 1.807], [-1.278, -3.832, 1.807], [-3.832, 0.0, 2.71], [-6.387, -5.11, 2.71], [-1.278, 0.0, 2.71], [-3.832, -5.11, 2.71], [-3.832, -2.555, 2.71], [-1.278, -2.555, 2.71], [-2.556, -2.569, 3.616], [-2.554, 0.006, 3.606], [-5.11, -2.56, 3.607], [-0.001, 0.011, 3.616], [-2.556, -5.111, 3.607], [-5.109, -5.109, 3.601], [-5.11, -3.811, 4.49], [-5.107, -6.407, 4.487], [-2.556, -6.384, 4.515], [-2.557, -3.838, 4.516], [-5.111, -1.277, 4.547], [-2.554, -1.279, 4.544], [-6.378, -6.326, 5.4], [-6.38, -3.895, 5.403], [-3.841, -3.896, 5.407], [-3.84, -6.325, 5.406], [-1.279, -1.281, 5.435], [-3.832, -1.275, 5.432], [-6.327, -5.111, 6.254], [-3.891, -5.111, 6.265], [-6.392, -7.631, 6.368], [-3.83, -7.654, 6.377], [-1.281, -2.589, 6.377], [-3.832, -2.566, 6.38], [-5.112, -5.109, 7.062], [-2.561, -0.087, 7.179], [-2.56, -2.868, 7.185], [-5.114, -2.466, 7.188], [-2.558, -7.355, 7.182], [-2.592, -3.474, 8.455], [-2.593, -6.746, 8.45], [-5.144, -5.095, 8.489], [-2.608, -0.508, 8.504], [-5.152, -2.043, 8.516], [-1.748, -5.12, 9.694], [-4.273, -3.581, 9.76], [-4.276, -6.624, 9.737], [-1.733, -2.018, 9.791], [-4.286, -0.533, 9.793], [-2.566, -3.588, 11.046], [-2.587, -6.645, 11.077], [-5.118, -5.093, 11.15], [-2.571, -0.462, 11.129], [-5.094, -2.043, 11.203], [-3.218, -5.111, 12.471], [-6.059, -3.556, 12.536], [-3.19, -2.056, 12.474], [-6.055, -6.517, 12.478], [-0.916, -0.522, 12.525], [-1.571, -2.011, 13.969], [-4.199, -0.517, 13.674], [-4.21, -6.597, 13.757], [-6.668, -5.025, 13.959], [-4.199, -3.539, 13.681], [-4.833, -5.046, 15.15], [-2.572, -3.523, 15.191], [-4.858, -2.004, 15.127], [-2.562, -0.419, 15.137], [-2.405, -6.627, 15.103], [-5.83, -3.543, 16.323], [-3.225, -1.976, 16.581], [-0.754, -0.453, 16.334], [-5.772, -6.542, 16.522], [-3.168, -5.105, 16.574], [-3.968, -6.655, 17.921], [-6.495, -4.978, 17.89], [-4.193, -3.538, 17.808], [-1.368, -1.991, 17.701], [-4.192, -0.417, 17.784], [-4.746, -5.12, 19.232], [-2.384, -3.41, 19.01], [-4.88, -1.977, 19.182], [-2.393, -0.578, 19.011], [-2.189, -6.516, 19.211]]}}], "notes_on_the_results": {"notes": ["at this strain the contact's ideal crystal is unstable, and distorts in the cell as it does in the bulk; the interface energy is rough, since a thin film needn't distort just as that bulk does, and each 0.03 eV an atom between them is worth about 0.3 J/m², or 14% of the interface energy", "the search could add or remove atoms at the chemical potentials given, as if from a reservoir, and the interface energy includes what that gained; had the two crystals been their only source, with pure elements left over, the same cells would give 3.02 J/m², or less if those elements reacted in turn"]}, "run_times": ["structure search with the learned potential PET-MAD, 4 runs (164 to 222 atoms): 701 to 1,155 s each on 16 vCPUs (Intel Xeon).", "r²SCAN relaxation in our DFT code (177 atoms): 883 s on 16 vCPUs (Intel Xeon).", "r²SCAN single point in our DFT code (177 atoms): 696 s on 16 vCPUs (Intel Xeon).", "relaxation of the strained bulk contact with the learned potential PET-MAD (2 atoms): 12 s on 4 vCPUs (AMD EPYC).", "relaxations of a shaken bulk supercell with the learned potential PET-MAD (40 atoms): 56 s on 16 vCPUs (AMD EPYC).", "r²SCAN relaxation of a bulk supercell of the contact in our DFT code (40 atoms): 200 s on 16 vCPUs (Intel Xeon).", "r²SCAN single point of a bulk supercell of the contact in our DFT code, 2 runs (40 atoms): 37 to 114 s each on 16 vCPUs (Intel Xeon).", "r²SCAN single points of the bulk references in our DFT code (2 atoms): 8 s on 16 vCPUs (Intel Xeon)."]}